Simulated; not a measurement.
{"series": "dissociative adsorption, as the face changes (reaction: SnH₄(g) → SnH₃* + H*; crystal: Si; cover of the other sites: H)", "what_changes": "the face", "about": "These values are gathered from the members' own records, and the series may have further members that aren't given here. A pair of members is compared in the methods that have both. The methods disagree on it if two put it in opposite orders, each by more than any stated margin, and it's otherwise too close to tell if one is within that margin. Signs are counted likewise. A percentage is null where the mean size is within the margin. Agreement between methods doesn't show that they're right.", "quantities": [{"quantity": "the barrier from the lowest earlier minimum on the surface to the saddle, in eV", "methods_and_checks": [{"for": ["(001)-2×1 with rebonded SB steps, at two neighbouring rebonded atoms at a step's foot (bare Si and bare Si)", "(001)-2×1 with unrebonded SB steps, at two neighbouring atoms of a step's edge (bare Si and bare Si)", "(111), at two neighbouring top atoms (bare Si and bare Si)"], "about": "Plane-wave PAW DFT on slabs in the DFT code, with no zero-point terms. A learned potential proposed the structures, r²SCAN+rVV10 converged them, and any other method is a single point on those. This sort of step missed our check against measurements. Against 3 measured activation energies of hydrides' and HCl's sticking on Si(001) and Ge(001), with zero-point terms added and the lowest of our mechanisms for each, r²SCAN+rVV10 was off by 0.33 eV on average (98% of their mean size), and too low in each. On the same structures the error was 0.26 eV (77%) in HSE06-D3(BJ), 0.21 eV (62%) in rev-vdW-DF2, 0.19 eV (57%) in RPBE. An apparent activation energy of sticking is only a rough measure of the saddle's energy from the gas. RPBE has no dispersion term, so can put a state that dispersion binds, as it does a large adsorbed molecule, far too high. The methods' agreement is therefore also counted without it."}, {"for": ["(001)-2×1, at the two atoms of one dimer (bare Si and bare Si)", "(110), at two bonded surface atoms (bare Si and bare Si)"], "about": "Plane-wave PAW DFT on slabs in the DFT code, with no zero-point terms. A learned potential proposed the structures, r²SCAN+rVV10 converged them, and any other method is a single point on those. This sort of step missed our check against measurements. Against 3 measured activation energies of hydrides' and HCl's sticking on Si(001) and Ge(001), with zero-point terms added and the lowest of our mechanisms for each, r²SCAN+rVV10 was off by 0.33 eV on average (98% of their mean size), and too low in each. On the same structures the error was 0.26 eV (77%) in HSE06-D3(BJ), 0.21 eV (62%) in rev-vdW-DF2, 0.19 eV (57%) in RPBE. An apparent activation energy of sticking is only a rough measure of the saddle's energy from the gas. RPBE has no dispersion term, so can put a state that dispersion binds, as it does a large adsorbed molecule, far too high. The methods' agreement is therefore also counted without it. A value “on a cluster” is a hybrid's on the slab, corrected to the named method on a cluster that is cut from it, and so isn't independent of that hybrid's."}], "members": [{"member": "(001)-2×1 with rebonded SB steps, at two neighbouring rebonded atoms at a step's foot (bare Si and bare Si)", "note": "A path with no barrier was found."}, {"member": "(001)-2×1 with unrebonded SB steps, at two neighbouring atoms of a step's edge (bare Si and bare Si)", "note": "Its own record lists a doubt.", "r²SCAN+rVV10": 0.03, "HSE06-D3(BJ)": 0.01, "rev-vdW-DF2": -0.03, "RPBE": 0.05}, {"member": "(001)-2×1, at the two atoms of one dimer (bare Si and bare Si)", "note": "Its own record lists a doubt.", "r²SCAN+rVV10": 0.0, "CCSD(T) on a cluster": 0.02, "HSE06-D3(BJ)": 0.0, "rev-vdW-DF2": 0.02, "RPBE": 0.02, "ωB97M-V on a cluster": 0.02}, {"member": "(110), at two bonded surface atoms (bare Si and bare Si)", "r²SCAN+rVV10": 0.09, "CCSD(T) on a cluster": 0.14, "HSE06-D3(BJ)": 0.09, "rev-vdW-DF2": 0.13, "RPBE": 0.08, "ωB97M-V on a cluster": 0.15}, {"member": "(111), at two neighbouring top atoms (bare Si and bare Si)", "note": "A path with no barrier was found."}], "agreement": {"margin": 0.03, "all methods but RPBE and CCSD(T) on a cluster and ωB97M-V on a cluster": {"on_each_member's_sign": {"agree": 1, "disagree": 0, "too_close_to_tell": 2}, "on_each_pair's_order": {"agree": 2, "disagree": 0, "too_close_to_tell": 1}}, "all methods": {"on_each_member's_sign": {"agree": 1, "disagree": 0, "too_close_to_tell": 2}, "on_each_pair's_order": {"agree": 1, "disagree": 0, "too_close_to_tell": 2}}, "HSE06-D3(BJ) against r²SCAN+rVV10": {"on_each_member's_sign": {"agree": 1, "disagree": 0, "too_close_to_tell": 2}, "on_each_pair's_order": {"agree": 2, "disagree": 0, "too_close_to_tell": 1}, "mean_difference": -0.00667, "mean_absolute_difference_as_percent_of_the_mean_size": 16.7, "mean_absolute_difference_in_changes_between_members_as_percent_of_their_mean_size": 22.2}, "rev-vdW-DF2 against r²SCAN+rVV10": {"on_each_member's_sign": {"agree": 1, "disagree": 0, "too_close_to_tell": 2}, "on_each_pair's_order": {"agree": 2, "disagree": 0, "too_close_to_tell": 1}, "mean_difference": 0.0, "mean_absolute_difference_as_percent_of_the_mean_size": 100.0, "mean_absolute_difference_in_changes_between_members_as_percent_of_their_mean_size": 111.1}, "RPBE against r²SCAN+rVV10": {"on_each_member's_sign": {"agree": 1, "disagree": 0, "too_close_to_tell": 2}, "on_each_pair's_order": {"agree": 1, "disagree": 0, "too_close_to_tell": 2}, "mean_difference": 0.01, "mean_absolute_difference_as_percent_of_the_mean_size": 41.7, "mean_absolute_difference_in_changes_between_members_as_percent_of_their_mean_size": 33.3}, "CCSD(T) on a cluster against r²SCAN+rVV10": {"on_each_member's_sign": {"agree": 1, "disagree": 0, "too_close_to_tell": 1}, "on_each_pair's_order": {"agree": 1, "disagree": 0}, "mean_difference": 0.035, "mean_absolute_difference_as_percent_of_the_mean_size": 77.8, "mean_absolute_difference_in_changes_between_members_as_percent_of_their_mean_size": 33.3}, "ωB97M-V on a cluster against r²SCAN+rVV10": {"on_each_member's_sign": {"agree": 1, "disagree": 0, "too_close_to_tell": 1}, "on_each_pair's_order": {"agree": 1, "disagree": 0}, "mean_difference": 0.04, "mean_absolute_difference_as_percent_of_the_mean_size": 88.9, "mean_absolute_difference_in_changes_between_members_as_percent_of_their_mean_size": 44.4}}}, {"quantity": "the largest rise on the whole way from the reactants to the products, any desorption included, in eV", "methods_and_checks": [{"for": ["(001)-2×1 with rebonded SB steps, at two neighbouring rebonded atoms at a step's foot (bare Si and bare Si)", "(001)-2×1 with unrebonded SB steps, at two neighbouring atoms of a step's edge (bare Si and bare Si)", "(111), at two neighbouring top atoms (bare Si and bare Si)"], "about": "Plane-wave PAW DFT on slabs in the DFT code, with no zero-point terms. A learned potential proposed the structures, r²SCAN+rVV10 converged them, and any other method is a single point on those. This sort of step missed our check against measurements. Against 3 measured activation energies of hydrides' and HCl's sticking on Si(001) and Ge(001), with zero-point terms added and the lowest of our mechanisms for each, r²SCAN+rVV10 was off by 0.33 eV on average (98% of their mean size), and too low in each. On the same structures the error was 0.26 eV (77%) in HSE06-D3(BJ), 0.21 eV (62%) in rev-vdW-DF2, 0.19 eV (57%) in RPBE. An apparent activation energy of sticking is only a rough measure of the saddle's energy from the gas. RPBE has no dispersion term, so can put a state that dispersion binds, as it does a large adsorbed molecule, far too high. The methods' agreement is therefore also counted without it."}, {"for": ["(001)-2×1, at the two atoms of one dimer (bare Si and bare Si)", "(110), at two bonded surface atoms (bare Si and bare Si)"], "about": "Plane-wave PAW DFT on slabs in the DFT code, with no zero-point terms. A learned potential proposed the structures, r²SCAN+rVV10 converged them, and any other method is a single point on those. This sort of step missed our check against measurements. Against 3 measured activation energies of hydrides' and HCl's sticking on Si(001) and Ge(001), with zero-point terms added and the lowest of our mechanisms for each, r²SCAN+rVV10 was off by 0.33 eV on average (98% of their mean size), and too low in each. On the same structures the error was 0.26 eV (77%) in HSE06-D3(BJ), 0.21 eV (62%) in rev-vdW-DF2, 0.19 eV (57%) in RPBE. An apparent activation energy of sticking is only a rough measure of the saddle's energy from the gas. RPBE has no dispersion term, so can put a state that dispersion binds, as it does a large adsorbed molecule, far too high. The methods' agreement is therefore also counted without it. A value “on a cluster” is a hybrid's on the slab, corrected to the named method on a cluster that is cut from it, and so isn't independent of that hybrid's."}], "members": [{"member": "(001)-2×1 with rebonded SB steps, at two neighbouring rebonded atoms at a step's foot (bare Si and bare Si)", "note": "No saddle was found.", "r²SCAN+rVV10": 0.0}, {"member": "(001)-2×1 with unrebonded SB steps, at two neighbouring atoms of a step's edge (bare Si and bare Si)", "note": "Its own record lists a doubt.", "r²SCAN+rVV10": 0.03, "HSE06-D3(BJ)": 0.01, "rev-vdW-DF2": 0.0, "RPBE": 0.25}, {"member": "(001)-2×1, at the two atoms of one dimer (bare Si and bare Si)", "note": "Its own record lists a doubt.", "r²SCAN+rVV10": 0.0, "CCSD(T) on a cluster": 0.02, "HSE06-D3(BJ)": 0.0, "rev-vdW-DF2": 0.02, "RPBE": 0.02, "ωB97M-V on a cluster": 0.02}, {"member": "(110), at two bonded surface atoms (bare Si and bare Si)", "r²SCAN+rVV10": 0.09, "CCSD(T) on a cluster": 0.14, "HSE06-D3(BJ)": 0.09, "rev-vdW-DF2": 0.13, "RPBE": 0.08, "ωB97M-V on a cluster": 0.15}, {"member": "(111), at two neighbouring top atoms (bare Si and bare Si)", "note": "No saddle was found.", "r²SCAN+rVV10": 0.0}], "agreement": {"margin": 0.03, "all methods but RPBE and CCSD(T) on a cluster and ωB97M-V on a cluster": {"on_each_member's_sign": {"agree": 1, "disagree": 0, "too_close_to_tell": 2}, "on_each_pair's_order": {"agree": 2, "disagree": 0, "too_close_to_tell": 1}}, "all methods": {"on_each_member's_sign": {"agree": 1, "disagree": 0, "too_close_to_tell": 2}, "on_each_pair's_order": {"agree": 1, "disagree": 1, "too_close_to_tell": 1}}, "HSE06-D3(BJ) against r²SCAN+rVV10": {"on_each_member's_sign": {"agree": 1, "disagree": 0, "too_close_to_tell": 2}, "on_each_pair's_order": {"agree": 2, "disagree": 0, "too_close_to_tell": 1}, "mean_difference": -0.00667, "mean_absolute_difference_as_percent_of_the_mean_size": 16.7, "mean_absolute_difference_in_changes_between_members_as_percent_of_their_mean_size": 22.2}, "rev-vdW-DF2 against r²SCAN+rVV10": {"on_each_member's_sign": {"agree": 1, "disagree": 0, "too_close_to_tell": 2}, "on_each_pair's_order": {"agree": 2, "disagree": 0, "too_close_to_tell": 1}, "mean_difference": 0.01, "mean_absolute_difference_as_percent_of_the_mean_size": 75.0, "mean_absolute_difference_in_changes_between_members_as_percent_of_their_mean_size": 77.8}, "RPBE against r²SCAN+rVV10": {"on_each_member's_sign": {"agree": 1, "disagree": 0, "too_close_to_tell": 2}, "on_each_pair's_order": {"agree": 1, "disagree": 1, "too_close_to_tell": 1}, "mean_difference": 0.0767, "mean_absolute_difference_as_percent_of_the_mean_size": 208.3, "mean_absolute_difference_in_changes_between_members_as_percent_of_their_mean_size": 255.6}, "CCSD(T) on a cluster against r²SCAN+rVV10": {"on_each_member's_sign": {"agree": 1, "disagree": 0, "too_close_to_tell": 1}, "on_each_pair's_order": {"agree": 1, "disagree": 0}, "mean_difference": 0.035, "mean_absolute_difference_as_percent_of_the_mean_size": 77.8, "mean_absolute_difference_in_changes_between_members_as_percent_of_their_mean_size": 33.3}, "ωB97M-V on a cluster against r²SCAN+rVV10": {"on_each_member's_sign": {"agree": 1, "disagree": 0, "too_close_to_tell": 1}, "on_each_pair's_order": {"agree": 1, "disagree": 0}, "mean_difference": 0.04, "mean_absolute_difference_as_percent_of_the_mean_size": 88.9, "mean_absolute_difference_in_changes_between_members_as_percent_of_their_mean_size": 44.4}}}, {"quantity": "the saddle's energy from the gas, in eV", "methods_and_checks": [{"for": ["(001)-2×1 with rebonded SB steps, at two neighbouring rebonded atoms at a step's foot (bare Si and bare Si)", "(001)-2×1 with unrebonded SB steps, at two neighbouring atoms of a step's edge (bare Si and bare Si)", "(111), at two neighbouring top atoms (bare Si and bare Si)"], "about": "Plane-wave PAW DFT on slabs in the DFT code, with no zero-point terms. A learned potential proposed the structures, r²SCAN+rVV10 converged them, and any other method is a single point on those. This sort of step missed our check against measurements. Against 3 measured activation energies of hydrides' and HCl's sticking on Si(001) and Ge(001), with zero-point terms added and the lowest of our mechanisms for each, r²SCAN+rVV10 was off by 0.33 eV on average (98% of their mean size), and too low in each. On the same structures the error was 0.26 eV (77%) in HSE06-D3(BJ), 0.21 eV (62%) in rev-vdW-DF2, 0.19 eV (57%) in RPBE. An apparent activation energy of sticking is only a rough measure of the saddle's energy from the gas. RPBE has no dispersion term, so can put a state that dispersion binds, as it does a large adsorbed molecule, far too high. The methods' agreement is therefore also counted without it."}, {"for": ["(001)-2×1, at the two atoms of one dimer (bare Si and bare Si)", "(110), at two bonded surface atoms (bare Si and bare Si)"], "about": "Plane-wave PAW DFT on slabs in the DFT code, with no zero-point terms. A learned potential proposed the structures, r²SCAN+rVV10 converged them, and any other method is a single point on those. This sort of step missed our check against measurements. Against 3 measured activation energies of hydrides' and HCl's sticking on Si(001) and Ge(001), with zero-point terms added and the lowest of our mechanisms for each, r²SCAN+rVV10 was off by 0.33 eV on average (98% of their mean size), and too low in each. On the same structures the error was 0.26 eV (77%) in HSE06-D3(BJ), 0.21 eV (62%) in rev-vdW-DF2, 0.19 eV (57%) in RPBE. An apparent activation energy of sticking is only a rough measure of the saddle's energy from the gas. RPBE has no dispersion term, so can put a state that dispersion binds, as it does a large adsorbed molecule, far too high. The methods' agreement is therefore also counted without it. A value “on a cluster” is a hybrid's on the slab, corrected to the named method on a cluster that is cut from it, and so isn't independent of that hybrid's."}], "members": [{"member": "(001)-2×1 with rebonded SB steps, at two neighbouring rebonded atoms at a step's foot (bare Si and bare Si)", "note": "A path with no barrier was found."}, {"member": "(001)-2×1 with unrebonded SB steps, at two neighbouring atoms of a step's edge (bare Si and bare Si)", "note": "Its own record lists a doubt.", "r²SCAN+rVV10": -0.22, "HSE06-D3(BJ)": -0.39, "rev-vdW-DF2": -0.27, "RPBE": 0.25}, {"member": "(001)-2×1, at the two atoms of one dimer (bare Si and bare Si)", "note": "Its own record lists a doubt.", "r²SCAN+rVV10": -0.55, "CCSD(T) on a cluster": -0.5, "HSE06-D3(BJ)": -0.68, "rev-vdW-DF2": -0.46, "RPBE": -0.08, "ωB97M-V on a cluster": -0.58}, {"member": "(110), at two bonded surface atoms (bare Si and bare Si)", "r²SCAN+rVV10": -0.52, "CCSD(T) on a cluster": -0.46, "HSE06-D3(BJ)": -0.63, "rev-vdW-DF2": -0.4, "RPBE": 0.05, "ωB97M-V on a cluster": -0.49}, {"member": "(111), at two neighbouring top atoms (bare Si and bare Si)", "note": "A path with no barrier was found."}], "agreement": {"margin": 0.03, "all methods but RPBE and CCSD(T) on a cluster and ωB97M-V on a cluster": {"on_each_member's_sign": {"agree": 3, "disagree": 0}, "on_each_pair's_order": {"agree": 2, "disagree": 0, "too_close_to_tell": 1}}, "all methods": {"on_each_member's_sign": {"agree": 1, "disagree": 2}, "on_each_pair's_order": {"agree": 2, "disagree": 0, "too_close_to_tell": 1}}, "HSE06-D3(BJ) against r²SCAN+rVV10": {"on_each_member's_sign": {"agree": 3, "disagree": 0}, "on_each_pair's_order": {"agree": 2, "disagree": 0, "too_close_to_tell": 1}, "mean_difference": -0.137, "mean_absolute_difference_as_percent_of_the_mean_size": 31.8, "mean_absolute_difference_in_changes_between_members_as_percent_of_their_mean_size": 18.2}, "rev-vdW-DF2 against r²SCAN+rVV10": {"on_each_member's_sign": {"agree": 3, "disagree": 0}, "on_each_pair's_order": {"agree": 2, "disagree": 0, "too_close_to_tell": 1}, "mean_difference": 0.0533, "mean_absolute_difference_as_percent_of_the_mean_size": 20.2, "mean_absolute_difference_in_changes_between_members_as_percent_of_their_mean_size": 51.5}, "RPBE against r²SCAN+rVV10": {"on_each_member's_sign": {"agree": 1, "disagree": 2}, "on_each_pair's_order": {"agree": 2, "disagree": 0, "too_close_to_tell": 1}, "mean_difference": 0.503, "mean_absolute_difference_as_percent_of_the_mean_size": 117.1, "mean_absolute_difference_in_changes_between_members_as_percent_of_their_mean_size": 30.3}, "CCSD(T) on a cluster against r²SCAN+rVV10": {"on_each_member's_sign": {"agree": 2, "disagree": 0}, "on_each_pair's_order": {"agree": 0, "disagree": 0, "too_close_to_tell": 1}, "mean_difference": 0.055, "mean_absolute_difference_as_percent_of_the_mean_size": 10.3, "mean_absolute_difference_in_changes_between_members_as_percent_of_their_mean_size": 33.3}, "ωB97M-V on a cluster against r²SCAN+rVV10": {"on_each_member's_sign": {"agree": 2, "disagree": 0}, "on_each_pair's_order": {"agree": 0, "disagree": 0, "too_close_to_tell": 1}, "mean_difference": 0.0, "mean_absolute_difference_as_percent_of_the_mean_size": 5.6, "mean_absolute_difference_in_changes_between_members_as_percent_of_their_mean_size": 200.0}}}, {"quantity": "the reaction energy, in eV", "methods_and_checks": [{"for": ["(001)-2×1 with rebonded SB steps, at two neighbouring rebonded atoms at a step's foot (bare Si and bare Si)", "(001)-2×1 with unrebonded SB steps, at two neighbouring atoms of a step's edge (bare Si and bare Si)", "(111), at two neighbouring top atoms (bare Si and bare Si)"], "about": "Plane-wave PAW DFT on slabs in the DFT code, with no zero-point terms. A learned potential proposed the structures, r²SCAN+rVV10 converged them, and any other method is a single point on those. This sort of step missed our check against measurements. Against 3 measured activation energies of hydrides' and HCl's sticking on Si(001) and Ge(001), with zero-point terms added and the lowest of our mechanisms for each, r²SCAN+rVV10 was off by 0.33 eV on average (98% of their mean size), and too low in each. On the same structures the error was 0.26 eV (77%) in HSE06-D3(BJ), 0.21 eV (62%) in rev-vdW-DF2, 0.19 eV (57%) in RPBE. An apparent activation energy of sticking is only a rough measure of the saddle's energy from the gas. RPBE has no dispersion term, so can put a state that dispersion binds, as it does a large adsorbed molecule, far too high. The methods' agreement is therefore also counted without it."}, {"for": ["(001)-2×1, at the two atoms of one dimer (bare Si and bare Si)", "(110), at two bonded surface atoms (bare Si and bare Si)"], "about": "Plane-wave PAW DFT on slabs in the DFT code, with no zero-point terms. A learned potential proposed the structures, r²SCAN+rVV10 converged them, and any other method is a single point on those. This sort of step missed our check against measurements. Against 3 measured activation energies of hydrides' and HCl's sticking on Si(001) and Ge(001), with zero-point terms added and the lowest of our mechanisms for each, r²SCAN+rVV10 was off by 0.33 eV on average (98% of their mean size), and too low in each. On the same structures the error was 0.26 eV (77%) in HSE06-D3(BJ), 0.21 eV (62%) in rev-vdW-DF2, 0.19 eV (57%) in RPBE. An apparent activation energy of sticking is only a rough measure of the saddle's energy from the gas. RPBE has no dispersion term, so can put a state that dispersion binds, as it does a large adsorbed molecule, far too high. The methods' agreement is therefore also counted without it. A value “on a cluster” is a hybrid's on the slab, corrected to the named method on a cluster that is cut from it, and so isn't independent of that hybrid's."}], "members": [{"member": "(001)-2×1 with rebonded SB steps, at two neighbouring rebonded atoms at a step's foot (bare Si and bare Si)", "r²SCAN+rVV10": -2.8, "HSE06-D3(BJ)": -2.95, "rev-vdW-DF2": -2.76, "RPBE": -2.35, "ωB97M-V": -3.14}, {"member": "(001)-2×1 with unrebonded SB steps, at two neighbouring atoms of a step's edge (bare Si and bare Si)", "note": "Its own record lists a doubt.", "r²SCAN+rVV10": -2.61, "HSE06-D3(BJ)": -2.81, "rev-vdW-DF2": -2.58, "RPBE": -1.93}, {"member": "(001)-2×1, at the two atoms of one dimer (bare Si and bare Si)", "note": "Its own record lists a doubt.", "r²SCAN+rVV10": -2.71, "CCSD(T) on a cluster": -2.76, "HSE06-D3(BJ)": -2.82, "rev-vdW-DF2": -2.48, "RPBE": -2.07, "ωB97M-V on a cluster": -2.79}, {"member": "(110), at two bonded surface atoms (bare Si and bare Si)", "r²SCAN+rVV10": -2.7, "CCSD(T) on a cluster": -2.77, "HSE06-D3(BJ)": -2.8, "rev-vdW-DF2": -2.45, "RPBE": -1.94, "ωB97M-V on a cluster": -2.75}, {"member": "(111), at two neighbouring top atoms (bare Si and bare Si)", "r²SCAN+rVV10": -2.81, "HSE06-D3(BJ)": -2.98, "rev-vdW-DF2": -2.81, "RPBE": -2.31}], "agreement": {"margin": 0.03, "all methods but RPBE and CCSD(T) on a cluster and ωB97M-V on a cluster": {"on_each_member's_sign": {"agree": 5, "disagree": 0}, "on_each_pair's_order": {"agree": 6, "disagree": 2, "too_close_to_tell": 2}}, "all methods": {"on_each_member's_sign": {"agree": 5, "disagree": 0}, "on_each_pair's_order": {"agree": 6, "disagree": 3, "too_close_to_tell": 1}}, "HSE06-D3(BJ) against r²SCAN+rVV10": {"on_each_member's_sign": {"agree": 5, "disagree": 0}, "on_each_pair's_order": {"agree": 6, "disagree": 0, "too_close_to_tell": 4}, "mean_difference": -0.146, "mean_absolute_difference_as_percent_of_the_mean_size": 5.4, "mean_absolute_difference_in_changes_between_members_as_percent_of_their_mean_size": 52.0}, "rev-vdW-DF2 against r²SCAN+rVV10": {"on_each_member's_sign": {"agree": 5, "disagree": 0}, "on_each_pair's_order": {"agree": 6, "disagree": 2, "too_close_to_tell": 2}, "mean_difference": 0.11, "mean_absolute_difference_as_percent_of_the_mean_size": 4.0, "mean_absolute_difference_in_changes_between_members_as_percent_of_their_mean_size": 140.0}, "RPBE against r²SCAN+rVV10": {"on_each_member's_sign": {"agree": 5, "disagree": 0}, "on_each_pair's_order": {"agree": 7, "disagree": 0, "too_close_to_tell": 3}, "mean_difference": 0.606, "mean_absolute_difference_as_percent_of_the_mean_size": 22.2, "mean_absolute_difference_in_changes_between_members_as_percent_of_their_mean_size": 160.0}, "CCSD(T) on a cluster against r²SCAN+rVV10": {"on_each_member's_sign": {"agree": 2, "disagree": 0}, "on_each_pair's_order": {"agree": 0, "disagree": 0, "too_close_to_tell": 1}, "mean_difference": -0.06, "mean_absolute_difference_as_percent_of_the_mean_size": 2.2, "mean_absolute_difference_in_changes_between_members_as_percent_of_their_mean_size": null}, "ωB97M-V on a cluster against r²SCAN+rVV10": {"on_each_member's_sign": {"agree": 2, "disagree": 0}, "on_each_pair's_order": {"agree": 0, "disagree": 0, "too_close_to_tell": 1}, "mean_difference": -0.065, "mean_absolute_difference_as_percent_of_the_mean_size": 2.4, "mean_absolute_difference_in_changes_between_members_as_percent_of_their_mean_size": null}}}, {"quantity": "the adsorption energy, in eV", "methods_and_checks": [{"for": ["(001)-2×1 with unrebonded SB steps, at two neighbouring atoms of a step's edge (bare Si and bare Si)"], "about": "Plane-wave PAW DFT on slabs in the DFT code, with no zero-point terms. A learned potential proposed the structures, r²SCAN+rVV10 converged them, and any other method is a single point on those. This sort of step missed our check against measurements. Against 3 measured activation energies of hydrides' and HCl's sticking on Si(001) and Ge(001), with zero-point terms added and the lowest of our mechanisms for each, r²SCAN+rVV10 was off by 0.33 eV on average (98% of their mean size), and too low in each. On the same structures the error was 0.26 eV (77%) in HSE06-D3(BJ), 0.21 eV (62%) in rev-vdW-DF2, 0.19 eV (57%) in RPBE. An apparent activation energy of sticking is only a rough measure of the saddle's energy from the gas. RPBE has no dispersion term, so can put a state that dispersion binds, as it does a large adsorbed molecule, far too high. The methods' agreement is therefore also counted without it."}, {"for": ["(001)-2×1, at the two atoms of one dimer (bare Si and bare Si)", "(110), at two bonded surface atoms (bare Si and bare Si)"], "about": "Plane-wave PAW DFT on slabs in the DFT code, with no zero-point terms. A learned potential proposed the structures, r²SCAN+rVV10 converged them, and any other method is a single point on those. This sort of step missed our check against measurements. Against 3 measured activation energies of hydrides' and HCl's sticking on Si(001) and Ge(001), with zero-point terms added and the lowest of our mechanisms for each, r²SCAN+rVV10 was off by 0.33 eV on average (98% of their mean size), and too low in each. On the same structures the error was 0.26 eV (77%) in HSE06-D3(BJ), 0.21 eV (62%) in rev-vdW-DF2, 0.19 eV (57%) in RPBE. An apparent activation energy of sticking is only a rough measure of the saddle's energy from the gas. RPBE has no dispersion term, so can put a state that dispersion binds, as it does a large adsorbed molecule, far too high. The methods' agreement is therefore also counted without it. A value “on a cluster” is a hybrid's on the slab, corrected to the named method on a cluster that is cut from it, and so isn't independent of that hybrid's."}], "members": [{"member": "(001)-2×1 with unrebonded SB steps, at two neighbouring atoms of a step's edge (bare Si and bare Si)", "note": "Its own record lists a doubt.", "r²SCAN+rVV10": -0.25, "HSE06-D3(BJ)": -0.4, "rev-vdW-DF2": -0.24, "RPBE": 0.2}, {"member": "(001)-2×1, at the two atoms of one dimer (bare Si and bare Si)", "note": "Its own record lists a doubt.", "r²SCAN+rVV10": -0.55, "CCSD(T) on a cluster": -0.52, "HSE06-D3(BJ)": -0.68, "rev-vdW-DF2": -0.49, "RPBE": -0.1, "ωB97M-V on a cluster": -0.6}, {"member": "(110), at two bonded surface atoms (bare Si and bare Si)", "r²SCAN+rVV10": -0.61, "CCSD(T) on a cluster": -0.6, "HSE06-D3(BJ)": -0.72, "rev-vdW-DF2": -0.53, "RPBE": -0.02, "ωB97M-V on a cluster": -0.64}], "agreement": {"margin": 0.03, "all methods but RPBE and CCSD(T) on a cluster and ωB97M-V on a cluster": {"on_each_member's_sign": {"agree": 3, "disagree": 0}, "on_each_pair's_order": {"agree": 3, "disagree": 0}}, "all methods": {"on_each_member's_sign": {"agree": 1, "disagree": 1, "too_close_to_tell": 1}, "on_each_pair's_order": {"agree": 2, "disagree": 1}}, "HSE06-D3(BJ) against r²SCAN+rVV10": {"on_each_member's_sign": {"agree": 3, "disagree": 0}, "on_each_pair's_order": {"agree": 3, "disagree": 0}, "mean_difference": -0.13, "mean_absolute_difference_as_percent_of_the_mean_size": 27.7, "mean_absolute_difference_in_changes_between_members_as_percent_of_their_mean_size": 11.1}, "rev-vdW-DF2 against r²SCAN+rVV10": {"on_each_member's_sign": {"agree": 3, "disagree": 0}, "on_each_pair's_order": {"agree": 3, "disagree": 0}, "mean_difference": 0.05, "mean_absolute_difference_as_percent_of_the_mean_size": 10.6, "mean_absolute_difference_in_changes_between_members_as_percent_of_their_mean_size": 19.4}, "RPBE against r²SCAN+rVV10": {"on_each_member's_sign": {"agree": 1, "disagree": 1, "too_close_to_tell": 1}, "on_each_pair's_order": {"agree": 2, "disagree": 1}, "mean_difference": 0.497, "mean_absolute_difference_as_percent_of_the_mean_size": 105.7, "mean_absolute_difference_in_changes_between_members_as_percent_of_their_mean_size": 38.9}, "CCSD(T) on a cluster against r²SCAN+rVV10": {"on_each_member's_sign": {"agree": 2, "disagree": 0}, "on_each_pair's_order": {"agree": 1, "disagree": 0}, "mean_difference": 0.02, "mean_absolute_difference_as_percent_of_the_mean_size": 3.4, "mean_absolute_difference_in_changes_between_members_as_percent_of_their_mean_size": 33.3}, "ωB97M-V on a cluster against r²SCAN+rVV10": {"on_each_member's_sign": {"agree": 2, "disagree": 0}, "on_each_pair's_order": {"agree": 1, "disagree": 0}, "mean_difference": -0.04, "mean_absolute_difference_as_percent_of_the_mean_size": 6.9, "mean_absolute_difference_in_changes_between_members_as_percent_of_their_mean_size": 33.3}}}]}